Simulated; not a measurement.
{"formula": "K2CrO3(SO4)", "space_group": "P2_1/c", "property": "electric field gradients and quadrupole couplings", "method": {"name": "r²SCAN", "program": "dft", "known_error": "In our tests on 74 crystals, 83 quadrupole couplings of various elements lay typically 10% from the measured ones, and within 25% four times in five, though small ones can be far off."}, "notes": ["The gradients are for atoms at rest. Vzz is the tensor's principal value of largest size. A coupling is the size of eQVzz/h, for the isotope's tabulated quadrupole moment Q (Stone, IAEA, INDC(NDS)-0833, 2021). A site's number counts its element's sites in the structure's order.", "The remaining notes are on the crystal's structure and ground state.", "In a chromate or an alkali metal's vanadate, the gap in r²SCAN can be too wide, as four were by 15 to 23% in our tests."], "caution": "Some of these results are doubtful; see the notes after them.", "structure": {"cell": {"a": 7.351, "b": 7.347, "c": 14.634, "beta": 118.11}, "sites": [["K", "4e", 0.0255, 0.1144, 0.1555], ["K", "4e", 0.4523, 0.7207, 0.639], ["Cr", "4e", 0.0972, 0.1656, 0.42], ["S", "4e", 0.4917, 0.7125, 0.8847], ["O", "4e", 0.0321, 0.7039, 0.5435], ["O", "4e", 0.0357, 0.0074, 0.6402], ["O", "4e", 0.163, 0.219, 0.847], ["O", "4e", 0.3289, 0.0886, 0.5318], ["O", "4e", 0.3641, 0.5818, 0.8055], ["O", "4e", 0.3893, 0.7021, 0.4376], ["O", "4e", 0.4084, 0.1571, 0.1525]], "relaxed_in": "r²SCAN", "starting_structure": "a calculated one from the Materials Project"}, "values": {"sites": {"K1": {"Vzz_1e21_V_per_m2": 0.42, "asymmetry": 0.84, "Vzz_axis": "towards a neighbouring O", "isotope": "39K", "quadrupole_coupling_size_MHz": 0.613, "highest_NQR_line_MHz": 0.341}, "K2": {"Vzz_1e21_V_per_m2": 1.01, "asymmetry": 0.37, "Vzz_axis": "at 45° to its shortest bond (to O)", "isotope": "39K", "quadrupole_coupling_size_MHz": 1.48, "highest_NQR_line_MHz": 0.754}, "Cr": {"Vzz_1e21_V_per_m2": 3.93, "asymmetry": 0.2, "isotope": "53Cr", "quadrupole_coupling_size_MHz": 14.3, "highest_NQR_line_MHz": 7.18}, "S": {"Vzz_1e21_V_per_m2": 6.49, "asymmetry": 0.05, "isotope": "33S", "quadrupole_coupling_size_MHz": 10.9, "highest_NQR_line_MHz": 5.44}, "O1": {"Vzz_1e21_V_per_m2": -5.19, "asymmetry": 0.65, "isotope": "17O", "quadrupole_coupling_size_MHz": 3.21, "highest_NQR_line_MHz": 0.9}, "O2": {"Vzz_1e21_V_per_m2": -4.81, "asymmetry": 0.9, "isotope": "17O", "quadrupole_coupling_size_MHz": 2.98, "highest_NQR_line_MHz": 0.801}, "O3": {"Vzz_1e21_V_per_m2": -5.26, "asymmetry": 0.62, "isotope": "17O", "quadrupole_coupling_size_MHz": 3.25, "highest_NQR_line_MHz": 0.916}, "O4": {"Vzz_1e21_V_per_m2": 13.6, "asymmetry": 0.42, "isotope": "17O", "quadrupole_coupling_size_MHz": 8.39, "highest_NQR_line_MHz": 2.44}, "O5": {"Vzz_1e21_V_per_m2": 12.9, "asymmetry": 0.21, "isotope": "17O", "quadrupole_coupling_size_MHz": 7.97, "highest_NQR_line_MHz": 2.37}, "O6": {"Vzz_1e21_V_per_m2": 12.8, "asymmetry": 0.22, "isotope": "17O", "quadrupole_coupling_size_MHz": 7.95, "highest_NQR_line_MHz": 2.36}, "O7": {"Vzz_1e21_V_per_m2": 12.8, "asymmetry": 0.16, "isotope": "17O", "quadrupole_coupling_size_MHz": 7.93, "highest_NQR_line_MHz": 2.37}}}, "ground_state": {"method": "r²SCAN", "program": "dft", "energy_above_hull_meV_per_atom": 0, "magnetic_order": "none"}, "notes_on_the_results": {"notes": ["Where the asymmetry is near 1, Vzz's sign and axis say little."]}, "run_times": {"this_property": ["r²SCAN single point with electric field gradients (44 atoms, 60 k-points): 24 s on 16 vCPUs (AMD EPYC)."]}}